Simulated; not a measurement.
{"formula": "CaU2Si2O10(OH)2·5H2O", "space_group": "P2_1", "property": "relaxed structure and formation energy", "method": {"name": "r²SCAN", "program": "dft", "known_error": "On compounds of Pa to Cm in our tests, with or without rVV10, it missed over 50 measured formation enthalpies by 0.07 to 0.08 eV per atom and 147 volumes by 2.2% on average. Its competing phases and elements may have used any of our builds. Put on one zero, their energies agreed within 0.13 meV per atom in nine of ten, but about one magnetic run in fifty ended in another state."}, "notes": ["A learned potential took the relaxation's first steps, and DFT finished it. No distortion of lower symmetry was looked for, except any that an order of spins or orbitals brings, so the crystal may be unstable against one.", "The values with spin–orbit coupling rest on a further run, with no atom moved. All the others leave it out. With Pa to Cm we haven't tested the coupling's effect on the formation energy against measurement, and it can differ much between functionals and between programs.", "The hull is built from a list of measured and predicted phases of these elements, in the same method. Most of those were relaxed by a learned potential and then loosely by DFT, which in a few left the potential's cell as it was.", "In our tests the cohesive energies of Th to Cm missed by up to 1 eV per atom.", "The formation energy leaves out zero-point energy, which matters with so much hydrogen.", "A label such as U1 counts that element's sites, in the structure's order.", "Our list of phases has no other structure of this formula, so none was compared.", "Uranium has no stable isotope, so this crystal is radioactive.", "Where empty 5f levels set the gap, that in r²SCAN can be far narrower than a hybrid functional's, and we haven't tested it against measurement.", "With spin–orbit coupling a gap in r²SCAN is usually too narrow, so it needn't be nearer the real one than the gap without."], "caution": "Some of these results are doubtful; see the notes after them.", "values": {"formation_energy_eV_per_atom": -2.082, "energy_above_hull_meV_per_atom": 0, "cohesive_energy_eV_per_atom": 4.98, "band_gap_eV": 2.37, "gap_is_direct": true, "least_direct_gap_eV": 2.37, "density_g_per_cm3": 3.87, "volume_Å3_per_atom": 10.8, "magnetic_order": "none", "formation_energy_with_spin_orbit_eV_per_atom": -2.091, "band_gap_with_spin_orbit_eV": 2.06, "least_direct_gap_with_spin_orbit_eV": 2.06, "dimensions_of_bonding": 3, "is_polar": true, "nearest_neighbours_Å": {"H–O": 0.97, "Si–O": 1.61, "U–O": 1.82, "Ca–O": 2.37}, "neighbours": {"Ca": "7 O at 2.37 to 2.49 Å", "U1 and U2": "7 O (2 at 1.82 to 1.83 and 5 at 2.23 to 2.47 Å, the nearest two 178° apart) [distorted UO₇ pentagonal bipyramid]", "H1, H4, H5, H7, H8, H9, H10, H11 and H12": "1 O at 0.97 to 0.99 Å, facing 1 O at 1.76 to 1.94 Å (O–H···O 154 to 174°)", "H2 and H3": "1 O at 0.98 to 0.99 Å, facing 1 O at 1.71 to 1.74 Å (O–H···O 169 to 173°)", "H6": "1 O at 0.97 Å, facing 1 O at 2.23 Å (O–H···O 160°)", "Si1 and Si2": "4 O at 1.61 to 1.65 Å [SiO₄ tetrahedron, angles 99 to 115°]", "O1 and O2": "1 Si at 1.61 Å and 1 U at 2.23 to 2.25 Å", "O3, O6, O8 and O17": "2 H at 0.97 to 0.99 Å (105 to 107° apart) and 1 Ca at 2.37 to 2.49 Å", "O4": "1 H at 0.99 Å, 1 Si at 1.65 Å and 1 Ca at 2.42 Å", "O5": "1 H at 0.98 Å and 1 Si at 1.65 Å", "O7": "2 H at 0.97 and 0.98 Å (105° apart)", "O9, O10, O11 and O12": "1 Si at 1.63 Å and 2 U at 2.29 to 2.47 Å", "O13 and O15": "1 U at 1.82 Å and 1 Ca at 2.37 to 2.38 Å", "O14": "2 H at 1.76 and 1.79 Å (bonded to other atoms) and 1 U at 1.83 Å", "O16": "1 U at 1.82 Å"}, "shortest_distances_of_other_pairs_Å": {"U–Si": 3.16, "Ca–Si": 3.83, "U–U": 3.93}, "lowest_mixture_of_other_formulas": [{"formula": "H2O", "space_group": "Cmc2_1", "share_of_atoms": 0.529, "formation_energy_eV_per_atom": -1.045, "structure_is_from": "the Materials Project"}, {"formula": "SiO2", "space_group": "P3_221", "share_of_atoms": 0.176, "formation_energy_eV_per_atom": -3.021, "structure_is_from": "the Materials Project"}, {"formula": "CaUO4", "space_group": "R-3m", "share_of_atoms": 0.176, "formation_energy_eV_per_atom": -3.479, "structure_is_from": "the Materials Project"}, {"formula": "UO3", "space_group": "I4/mmm", "share_of_atoms": 0.118, "formation_energy_eV_per_atom": -3.24, "structure_is_from": "our own calculations"}], "energy_above_that_mixture_meV_per_atom": -1}, "measured": ["Measured at an unlisted temperature: a = 6.665 Å, b = 7.002 Å, c = 15.909 Å and β = 97.27° (Ginderow, Acta Crystallographica, Section C, 1988; COD 9011364). The relaxed volume is 0.3% smaller. In the measured cell, the relaxed fractional coordinates put every atom but H within 0.21 Å of its measured place, and every H within 0.73 Å. A measured place of H is often rough, above all where it was found with X-rays, which hardly see H and put it too near the atom that it is bonded to.", "Measured: density 3.8618 g/cm³ (uranophane-α, from X-ray cell).", "Measured: density 3.9 g/cm³ (uranophane).", "Measured: density 3.8 g/cm³ (uranophane)."], "structure": {"cell": {"a": 6.676, "b": 7.012, "c": 15.833, "beta": 97.88}, "sites": [["Ca", "2a", 0.2319, 0.0024, 0.2322], ["U", "2a", 0.3637, 0.1107, 0.9937], ["U", "2a", 0.3655, 0.0444, 0.4952], ["H", "2a", 0.03, 0.674, 0.3404], ["H", "2a", 0.0322, 0.4772, 0.6279], ["H", "2a", 0.0761, 0.6656, 0.1218], ["H", "2a", 0.1485, 0.6739, 0.8231], ["H", "2a", 0.1843, 0.4194, 0.7095], ["H", "2a", 0.1765, 0.8889, 0.71], ["H", "2a", 0.2147, 0.5722, 0.1972], ["H", "2a", 0.2647, 0.4039, 0.3061], ["H", "2a", 0.2837, 0.9401, 0.7999], ["H", "2a", 0.4198, 0.2628, 0.7932], ["H", "2a", 0.4332, 0.2432, 0.6959], ["H", "2a", 0.4583, 0.3511, 0.2652], ["Si", "2a", 0.1578, 0.5459, 0.4674], ["Si", "2a", 0.1582, 0.6098, 0.9628], ["O", "2a", 0.026, 0.0374, 0.477], ["O", "2a", 0.0276, 0.1134, 0.9826], ["O", "2a", 0.0407, 0.4279, 0.6869], ["O", "2a", 0.0672, 0.6035, 0.8603], ["O", "2a", 0.0769, 0.5502, 0.3639], ["O", "2a", 0.1516, 0.6928, 0.1782], ["O", "2a", 0.2642, 0.8363, 0.7583], ["O", "2a", 0.3105, 0.3464, 0.256], ["O", "2a", 0.3124, 0.3662, 0.482], ["O", "2a", 0.3147, 0.4351, 0.9901], ["O", "2a", 0.3146, 0.7197, 0.4956], ["O", "2a", 0.3147, 0.7879, 0.9805], ["O", "2a", 0.357, 0.026, 0.3799], ["O", "2a", 0.357, 0.1209, 0.8777], ["O", "2a", 0.375, 0.0936, 0.1091], ["O", "2a", 0.3807, 0.0656, 0.6103], ["O", "2a", 0.4424, 0.3356, 0.7426]], "relaxed_in": "r²SCAN", "before_relaxation": {"source": "a calculated one from the Materials Project", "space_group": "P2_1", "cell": {"a": 6.721, "b": 7.051, "c": 16.075, "beta": 97.73}, "sites": [["Ca", "2a", 0.2303, 0, 0.2327], ["U", "2a", 0.3615, 0.1103, 0.9935], ["U", "2a", 0.3644, 0.0449, 0.4952], ["H", "2a", 0.0305, 0.6832, 0.3427], ["H", "2a", 0.0334, 0.4826, 0.6272], ["H", "2a", 0.0775, 0.658, 0.1254], ["H", "2a", 0.1515, 0.6801, 0.8253], ["H", "2a", 0.1876, 0.4219, 0.7085], ["H", "2a", 0.1884, 0.8936, 0.7146], ["H", "2a", 0.2076, 0.5663, 0.2041], ["H", "2a", 0.2703, 0.3993, 0.3104], ["H", "2a", 0.2977, 0.9433, 0.8045], ["H", "2a", 0.415, 0.2635, 0.7934], ["H", "2a", 0.4296, 0.2434, 0.696], ["H", "2a", 0.458, 0.3499, 0.2636], ["Si", "2a", 0.1585, 0.5475, 0.4676], ["Si", "2a", 0.1587, 0.6098, 0.9633], ["O", "2a", 0.0263, 0.0361, 0.4769], ["O", "2a", 0.0267, 0.112, 0.9813], ["O", "2a", 0.0429, 0.4324, 0.6859], ["O", "2a", 0.068, 0.6079, 0.8615], ["O", "2a", 0.0781, 0.5576, 0.3651], ["O", "2a", 0.1473, 0.6872, 0.1823], ["O", "2a", 0.2756, 0.839, 0.7625], ["O", "2a", 0.3092, 0.3449, 0.2585], ["O", "2a", 0.3121, 0.3657, 0.48], ["O", "2a", 0.3149, 0.4334, 0.9894], ["O", "2a", 0.3167, 0.7197, 0.4984], ["O", "2a", 0.3169, 0.7875, 0.9819], ["O", "2a", 0.3558, 0.0211, 0.3802], ["O", "2a", 0.3591, 0.1197, 0.8775], ["O", "2a", 0.3688, 0.0932, 0.1087], ["O", "2a", 0.3797, 0.0718, 0.6102], ["O", "2a", 0.4372, 0.3368, 0.7426]]}}, "notes_on_the_results": {"notes": ["Through its 7 O, Ca shares corners with 2 U and 1 Si. Through its 7 O, each U shares edges with 2 U and 1 Si, and corners with 1 Ca and 3 Si. Through its 4 O, Si1 shares an edge with 1 U, and corners with 3 U. Through its 4 O, Si2 shares an edge with 1 U, and corners with 1 Ca and 3 U.", "The formation energy is relative to fcc Ca, α-U, H₂ molecules, diamond Si and O₂ molecules.", "The relaxed crystal is itself among the listed phases, one from the Materials Project, and the Materials Project or the COD lists a sample in its space group.", "No moments survive from a start with parallel spins.", "The band gap is direct, at the zone-boundary point k = (0.5, 0, 0). The conduction bands are as low at Γ, to within 0.01 eV. Here k is in the reciprocal axes of the conventional cell.", "Its band edges weren't searched for again with spin–orbit coupling, so its gap with that may be too wide."]}, "run_times": {"relaxation_and_ground_state": ["The learned potential PET-OMat, first guess at the structure, which DFT may not use (68 atoms): 38 s on 4 vCPUs (AMD EPYC).", "r²SCAN single point (68 atoms, 18 k-points, spin-polarised): 27 s on 16 vCPUs (AMD EPYC).", "r²SCAN single point (68 atoms, 8 k-points): 32 s on 4 vCPUs (AMD EPYC).", "r²SCAN relaxation, 2 runs (68 atoms): 2.6 min (60 k-points, 2 steps) and 4.7 min (18 k-points, 13 steps) on 16 vCPUs (AMD EPYC).", "r²SCAN single point with band energies, 2 runs (68 atoms, 18 k-points): 28 s (bands at 20 k-points) and 54 s (bands at 60 k-points) on 16 vCPUs (AMD EPYC).", "r²SCAN+SOC single point with band energies (68 atoms, 8 k-points, bands at 10 k-points): 49 s on 16 vCPUs (AMD EPYC).", "Together these used 2.7 vCPU-hours."]}}